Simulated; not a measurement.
{"material": "amorphous SiO₂/largely crystalline HfO₂ with an oxide layer of 50% Dy and 50% Po", "family": "dipole layers between amorphous silica and largely crystalline hafnia", "design": {"dopant": "Dy", "codopant": "Po", "share": 50}, "added_cations_1e14_per_cm2": {"Dy": 3.63, "Po": 3.63}, "method": "Learned potentials made this structure. NEP89 quenched the two films, and PET-MAD relaxed them, and then, with every mass set to 25 u, melted the middle of the stack at 5000 K, held it at 3200 K for 4.5 ps, cooled it to 1400 K in 9 ps and then to 100 K, and relaxed it. r²SCAN in our DFT code at 500 eV (PAW, Γ point, dipole correction) then relaxed it for up to 12 steps, towards 0.12 eV/Å. Atoms tagged 0 stayed where the potentials put them, and those tagged 2 moved as one body. The undoped stacks' and crystalline oxides' values were calculated beforehand in our DFT code, with the same PAW files. A threshold shift is the vacuum step of a blank, which is the same stack with a layer of HfO₂, less this stack's. The learned potential is poor for open 4f shells, so it melted Y in place of Dy, and only the DFT relaxation tells the two apart. There Dy is trivalent, with its 4f electrons held in the core, so their levels are left out of the gap.", "check_against_measurements": "This method missed its check: for six elements, differences between mean shifts were 0.32 V off, where 0.25 was allowed and predicting no change gives 0.44. That supports a large change's direction, and not its size. The other quantities are unchecked. Measured with Dy alone, in other stacks: about −0.25 V from a 1 nm cap, of which an unknown share reached the interface (Van Elshocht et al., Journal of Vacuum Science and Technology B 27, 209, 2009). No measured shift was compared for Po.", "limits": "There is no silicon channel, gate metal or fixed charge, and the layer was put at the interface by hand. The potentials have no explicit long-range electrostatics. PET-MAD's energies favour large dipoles more than r²SCAN's do, so it probably exaggerates differences between layers. The slab's free faces can set its gap. The melt's height is fixed by an assumed volume for each oxide, which the added thickness mostly repeats.", "note": "This is one small glass. Its step scatters from glass to glass by 0.6 to 1.2 V, depending on the layer, so only the mean of many is a prediction. A state's shares are as our DFT code divides it among the atoms, and another division would give other shares.", "caution": "Some of these results are doubtful; see the notes after them.", "zero_of_the_shifts": "The blank only adds HfO₂ to HfO₂, which should shift nothing, yet its vacuum step lies 0.26 ± 0.05 V from that of the stack with no layer, for an unknown cause. So the zero of these shifts is unsure by about that much, and those from the blank were mostly more negative than the measured ones.", "threshold_shift_of_all_cells_V": {"mean": -0.681, "standard_error": 0.073, "cells": 126, "mean_from_the_stack_with_no_layer": -0.402}, "r2SCAN": {"vacuum_step_hafnia_less_silica_eV": 0.477, "slab_gap_eV": 3.143, "highest_filled_state_shares": {"Si": 0.0, "O": 0.95, "Hf": 0.05, "Po": 0.0, "Dy": 0.01}, "lowest_empty_state_shares": {"Si": 0.02, "O": 0.47, "Hf": 0.02, "Po": 0.48, "Dy": 0.01}, "threshold_shift_V": -0.874, "largest_force_left_eV_per_angstrom": 0.78, "dopants": {"Dy": {"effective_coordination_number": 5.75, "oxygen_bond_angstrom": 2.293, "share_of_its_oxygens_on_Si": 0.25, "share_of_its_oxygens_on_Hf": 0.8}, "Po": {"effective_coordination_number": 3.31, "oxygen_bond_angstrom": 2.045, "share_of_its_oxygens_on_Si": 0.5, "share_of_its_oxygens_on_Hf": 0.43}}, "Si_O_Si_bridges": 39, "oxygens_on_one_Si": 18, "O_O_bonds": 0}, "structure_from_the_learned_potentials": {"cell_angstrom": [10.5, 10.5, 31.0], "elements": "Si O O Si Si Si Si O O Si Si O Si O O O O O O Si O O Si O O O O Si O Si O Si O O O O O O Si O O O Si O Si O Si Si O Si O Si Si O O Si O O O O O O O Si O Si O O O O O O O O O O Hf O O O O O O Hf Hf O Hf Hf Hf Hf O Hf O O Hf Hf Hf O O O O O O Hf Hf O O O O O O O Hf O O Hf O O O O O Hf O Hf O O O O O O O Hf O Hf O Hf Hf O O O Hf O Hf Hf Po Po O O Dy O O O O O O Dy Dy O O O Dy Po O Po O O", "tags": "1110011111001010100011011001101010001010101110000111001010011011011101011112112112111111121112112111212211211121221112212111221212211211211122111111111111111111111111", "positions_angstrom": [[0.285, 10.294, 15.18], [6.487, 5.918, 12.286], [7.115, 6.982, 16.385], [3.596, 3.694, 6.872], [5.059, 10.08, 8.692], [9.147, 4.097, 12.281], [3.564, 4.06, 14.505], [1.99, 7.951, 13.249], [9.871, 8.816, 12.325], [4.31, 8.366, 15.357], [6.963, 6.134, 8.46], [6.933, 4.547, 8.75], [2.414, 9.462, 13.388], [4.485, 0.013, 5.482], [6.659, 9.932, 14.122], [4.47, 0.942, 7.996], [1.032, 0.473, 16.378], [0.477, 1.61, 8.139], [4.698, 9.013, 7.544], [1.615, 8.083, 7.331], [4.585, 2.82, 14.278], [10.258, 5.821, 9.606], [4.222, 6.594, 6.825], [0.128, 4.028, 11.618], [8.134, 3.857, 10.978], [10.227, 4.294, 7.482], [6.672, 10.283, 8.859], [6.54, 9.962, 12.5], [4.125, 4.329, 10.886], [5.058, 1.201, 6.479], [6.669, 6.95, 9.84], [3.952, 9.093, 6.081], [9.952, 10.432, 9.932], [4.401, 7.62, 5.544], [2.312, 8.982, 6.122], [0.42, 6.954, 7.259], [3.556, 9.566, 14.566], [8.428, 6.353, 7.757], [4.351, 3.113, 9.887], [5.656, 6.439, 7.568], [2.788, 10.269, 12.036], [4.059, 3.789, 8.42], [3.996, 0.409, 11.211], [3.56, 1.804, 10.501], [7.309, 3.307, 9.695], [4.502, 2.638, 6.028], [7.608, 0.792, 7.96], [0.862, 3.185, 7.956], [8.03, 2.126, 8.831], [5.922, 7.049, 11.281], [3.26, 1.215, 17.396], [0.802, 4.872, 10.417], [9.959, 5.845, 7.998], [2.048, 3.235, 6.856], [3.161, 4.89, 13.15], [10.395, 0.1, 8.393], [4.302, 6.842, 11.365], [1.39, 3.783, 9.383], [3.802, 5.15, 6.224], [4.338, 9.798, 10.074], [5.292, 0.486, 12.194], [8.996, 0.065, 7.531], [10.479, 8.728, 15.412], [3.401, 5.521, 11.673], [0.916, 9.347, 8.132], [8.788, 1.667, 16.022], [5.893, 2.647, 10.118], [7.78, 0.282, 11.85], [6.688, 1.162, 6.644], [1.93, 5.824, 11.053], [2.917, 7.122, 7.74], [6.297, 8.52, 11.855], [1.45, 0.958, 21.411], [1.187, 3.906, 20.88], [8.995, 7.629, 21.68], [6.72, 0.341, 25.518], [5.489, 7.295, 17.782], [8.282, 7.67, 14.234], [8.65, 6.117, 23.878], [9.263, 2.102, 20.543], [2.261, 3.558, 15.398], [9.914, 4.077, 23.137], [9.702, 9.211, 18.139], [6.797, 6.279, 14.18], [1.498, 2.385, 17.034], [5.799, 2.83, 18.286], [2.569, 7.373, 20.166], [5.586, 6.696, 20.812], [0.181, 2.434, 22.027], [5.247, 5.917, 24.388], [6.549, 1.955, 20.788], [5.508, 2.402, 22.536], [9.736, 6.652, 18.333], [3.56, 9.508, 24.346], [6.067, 10.379, 20.73], [10.28, 5.979, 22.492], [7.586, 7.695, 23.172], [4.023, 0.207, 21.509], [7.244, 1.923, 15.496], [5.467, 9.039, 16.424], [6.632, 4.918, 25.362], [2.984, 3.627, 18.054], [0.352, 7.618, 23.642], [5.48, 9.96, 24.328], [0.163, 5.105, 19.406], [6.362, 8.477, 21.595], [7.394, 2.784, 23.428], [6.224, 6.151, 22.644], [4.026, 2.926, 21.044], [0.677, 6.698, 20.689], [1.972, 2.58, 23.263], [9.113, 4.969, 20.81], [2.724, 0.652, 23.09], [6.045, 7.988, 24.498], [0.73, 4.261, 17.592], [7.861, 3.581, 20.01], [6.233, 4.777, 20.246], [6.365, 0.373, 22.71], [4.606, 4.204, 23.364], [6.965, 7.187, 19.23], [3.493, 6.648, 24.89], [2.828, 4.176, 22.256], [3.412, 7.813, 21.952], [8.813, 8.096, 19.618], [8.528, 9.374, 23.789], [9.872, 0.909, 23.233], [4.144, 5.169, 15.5], [8.884, 2.504, 25.467], [1.941, 6.308, 18.51], [1.82, 5.743, 22.855], [4.44, 1.394, 23.914], [9.576, 0.533, 19.158], [3.435, 7.587, 16.505], [8.162, 1.033, 24.348], [4.637, 5.59, 17.989], [10.172, 9.409, 22.612], [8.286, 4.16, 24.563], [7.706, 9.914, 19.652], [10.043, 9.65, 20.629], [4.978, 0.16, 19.01], [2.443, 7.776, 23.646], [1.438, 9.707, 23.394], [4.481, 4.012, 19.318], [2.616, 5.33, 16.826], [7.684, 8.97, 15.689], [6.675, 2.76, 13.72], [9.291, 0.463, 14.964], [9.917, 2.802, 15.998], [0.909, 8.05, 17.375], [0.816, 6.195, 15.832], [8.495, 1.1, 17.497], [5.184, 7.43, 14.388], [4.508, 7.868, 19.46], [1.996, 8.993, 19.168], [1.149, 10.46, 13.82], [0.044, 7.187, 13.704], [9.468, 4.955, 16.487], [8.793, 4.1, 18.393], [7.044, 4.435, 14.843], [0.819, 1.485, 18.738], [2.697, 0.477, 19.66], [9.835, 0.215, 11.926], [8.831, 2.812, 13.227], [5.266, 1.16, 17.271], [9.102, 5.457, 13.17], [3.748, 5.545, 20.67]]}, "structure_after_r2SCAN": {"cell_angstrom": [10.5, 10.5, 31.0], "elements": "Si O O Si Si Si Si O O Si Si O Si O O O O O O Si O O Si O O O O Si O Si O Si O O O O O O Si O O O Si O Si O Si Si O Si O Si Si O O Si O O O O O O O Si O Si O O O O O O O O O O Hf O O O O O O Hf Hf O Hf Hf Hf Hf O Hf O O Hf Hf Hf O O O O O O Hf Hf O O O O O O O Hf O O Hf O O O O O Hf O Hf O O O O O O O Hf O Hf O Hf Hf O O O Hf O Hf Hf Po Po O O Dy O O O O O O Dy Dy O O O Dy Po O Po O O", "tags": "1110011111001010100011011001101010001010101110000111001010011011011101011112112112111111121112112111212211211121221112212111221212211211211122111111111111111111111111", "positions_angstrom": [[-0.035, 10.93, 15.101], [6.239, 6.267, 12.68], [6.429, 7.677, 16.446], [3.596, 3.694, 6.872], [5.059, 10.08, 8.692], [9.15, 4.35, 12.182], [3.458, 4.591, 14.577], [1.65, 8.457, 13.321], [9.389, 9.237, 12.474], [3.894, 9.189, 15.379], [6.963, 6.134, 8.46], [6.933, 4.547, 8.75], [2.038, 9.98, 13.339], [4.485, 0.013, 5.482], [6.774, 10.081, 13.998], [4.47, 0.942, 7.996], [0.818, 1.119, 16.22], [0.477, 1.61, 8.139], [4.698, 9.013, 7.544], [1.615, 8.083, 7.331], [4.467, 3.331, 14.528], [10.245, 5.813, 9.6], [4.222, 6.594, 6.825], [0.105, 3.955, 11.554], [8.118, 3.913, 10.936], [10.227, 4.294, 7.482], [6.672, 10.283, 8.859], [6.428, 10.155, 12.414], [4.161, 4.398, 10.927], [5.058, 1.201, 6.479], [6.725, 6.848, 9.932], [3.952, 9.093, 6.081], [9.969, 10.405, 9.94], [4.401, 7.62, 5.544], [2.312, 8.982, 6.122], [0.42, 6.954, 7.259], [3.063, 10.318, 14.569], [8.428, 6.353, 7.757], [4.353, 3.184, 9.901], [5.656, 6.439, 7.568], [2.495, 10.564, 11.905], [4.059, 3.789, 8.42], [3.846, 0.502, 11.166], [3.502, 1.91, 10.445], [7.299, 3.312, 9.685], [4.502, 2.638, 6.028], [7.608, 0.792, 7.96], [0.862, 3.185, 7.956], [8.03, 2.126, 8.831], [5.929, 7.177, 11.337], [2.89, 1.98, 17.446], [0.796, 4.868, 10.411], [9.959, 5.845, 7.998], [2.048, 3.235, 6.856], [3.183, 5.266, 13.118], [10.395, 0.1, 8.393], [4.301, 6.971, 11.187], [1.39, 3.783, 9.383], [3.802, 5.15, 6.224], [4.252, 9.882, 10.054], [5.053, 0.526, 12.25], [8.996, 0.065, 7.531], [10.066, 9.364, 15.365], [3.412, 5.668, 11.572], [0.916, 9.347, 8.132], [8.438, 2.256, 16.04], [5.879, 2.678, 10.126], [7.514, 0.631, 11.682], [6.688, 1.162, 6.644], [1.931, 5.861, 10.957], [2.917, 7.122, 7.74], [6.283, 8.722, 11.7], [0.976, 1.786, 21.372], [0.704, 4.72, 20.864], [8.477, 8.414, 21.68], [6.216, 1.157, 25.513], [4.91, 8.224, 17.831], [8.102, 7.628, 14.674], [8.146, 6.934, 23.873], [8.825, 2.866, 20.49], [2.096, 4.312, 15.436], [9.41, 4.893, 23.132], [9.246, 9.905, 18.095], [5.971, 6.768, 14.635], [1.117, 3.063, 17.043], [5.426, 3.641, 18.328], [2.045, 8.096, 20.191], [5.153, 7.497, 20.8], [-0.313, 3.239, 22.039], [4.743, 6.734, 24.382], [6.1, 2.764, 20.796], [5.016, 3.212, 22.544], [9.286, 7.35, 18.195], [3.056, 10.325, 24.341], [5.642, 11.172, 20.751], [9.765, 6.78, 22.482], [7.082, 8.512, 23.167], [3.562, 1.025, 21.502], [6.926, 2.422, 15.392], [4.97, 9.878, 16.448], [6.128, 5.735, 25.357], [2.598, 4.375, 18.059], [-0.152, 8.435, 23.637], [4.976, 10.776, 24.322], [-0.317, 5.802, 19.352], [5.843, 9.284, 21.614], [6.89, 3.6, 23.423], [5.718, 6.957, 22.627], [3.554, 3.748, 21.042], [0.084, 7.492, 20.589], [1.468, 3.397, 23.258], [8.616, 5.716, 20.749], [2.22, 1.469, 23.085], [5.541, 8.804, 24.493], [0.359, 4.957, 17.543], [7.377, 4.32, 19.94], [5.806, 5.596, 20.21], [5.861, 1.189, 22.706], [4.102, 5.021, 23.36], [6.494, 8.064, 19.209], [2.989, 7.465, 24.885], [2.342, 4.989, 22.264], [2.82, 8.679, 21.922], [8.423, 8.783, 19.619], [8.024, 10.191, 23.784], [9.368, 1.725, 23.228], [4.148, 5.823, 15.405], [8.38, 3.321, 25.462], [1.486, 7.002, 18.49], [1.316, 6.56, 22.85], [3.936, 2.211, 23.909], [9.136, 1.241, 19.221], [3.014, 8.283, 16.452], [7.658, 1.85, 24.343], [4.137, 6.428, 17.993], [9.677, 10.213, 22.626], [7.782, 4.976, 24.558], [7.336, 10.665, 19.758], [9.69, 10.346, 20.606], [4.619, 0.892, 18.982], [1.939, 8.593, 23.64], [0.934, 10.524, 23.389], [4.057, 4.812, 19.341], [2.262, 6.052, 16.842], [7.645, 9.321, 15.676], [6.547, 3.55, 13.764], [8.97, 1.066, 15.01], [9.565, 3.4, 16.045], [0.484, 8.726, 17.366], [0.498, 6.839, 15.801], [8.063, 1.755, 17.516], [4.728, 8.302, 14.317], [3.99, 8.668, 19.535], [1.558, 9.702, 19.104], [0.738, 10.996, 13.659], [-0.271, 7.568, 13.687], [9.046, 5.606, 16.419], [8.402, 4.8, 18.343], [7.024, 5.031, 15.039], [0.4, 2.142, 18.646], [2.279, 1.178, 19.667], [9.519, 0.526, 11.799], [8.637, 3.321, 13.332], [4.884, 1.924, 17.29], [9.289, 5.857, 12.692], [3.291, 6.352, 20.681]]}, "notes_on_the_results": {"known_limit": "Where our DFT code holds a lanthanide's 4f shell in the core, it uses pslibrary's PAW files with an added f projector. That projector was set by agreement with VASP, so a repeat in VASP isn't wholly independent. "}, "run_times": ["melt and quench of 2 cells with the learned potential PET-MAD, 64 runs (166 atoms): 2,064 to 7,037 s each on 4 vCPUs (AMD EPYC, Intel Xeon).", "r²SCAN relaxation in our DFT code, 128 runs (166 atoms): 518 to 2,985 s each on 16 vCPUs (AMD EPYC, Intel Xeon).", "HSE06 single point in our DFT code, 4 runs (166 atoms): 875 to 1,582 s each on 16 vCPUs (AMD EPYC, Intel Xeon)."]}